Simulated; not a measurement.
{"formula": "Na2Pa2O5Cl2", "space_group": "I4/mmm", "property": "effective masses", "method": {"name": "r²SCAN without spin–orbit coupling or phonons, as the bare bands' conductivity masses, averaged over each edge's carriers at 300 K", "program": "The DFT code and BoltzTraP2 26.3.1"}, "notes": ["A carrier's mass is the harmonic mean over directions.", "The distance to the next band is the least at one k-point, among the states within 0.1 eV of the edge.", "A density-of-states mass gives the effective density of states at 300 K, and can lie under the conductivity mass where a band isn't parabolic.", "Values are capped at 50 mₑ. A heavier mass is only rough, and the interpolation's noise can make it far too light.", "In reality an actinide's 5f bands are much changed by spin–orbit coupling and by correlation, which are left out, so the figures for any edge that is made of them are only a rough guide.", "Coordinates of k are in the reciprocal axes of the conventional cell.", "The remaining notes are on the crystal's structure and ground state.", "Few compounds of Pa have been made, so a missing competing phase is likelier than usual.", "Where empty 5f levels set the gap, that in r²SCAN can be far narrower than a hybrid functional's, and we haven't tested it against measurement.", "With spin–orbit coupling a gap in r²SCAN is usually too narrow, so it needn't be nearer the real one than the gap without."], "caution": "Some of these results are doubtful; see the notes after them.", "structure": {"cell": {"a": 4.217, "c": 24.296}, "sites": [["Na", "4e", 0, 0, 0.3228], ["Pa", "4e", 0, 0, 0.0872], ["O", "2a", 0, 0, 0], ["O", "8g", 0, 0.5, 0.1019], ["Cl", "4e", 0, 0, 0.2037]], "relaxed_in": "r²SCAN", "starting_structure": "a calculated one from the Alexandria database"}, "values": {"electron_mass_mₑ": 9.6, "electron_masses_by_direction_mₑ": {"in the ab plane": 6.4, "along c": "over 50"}, "electron_density_of_states_mass_mₑ": 7.7, "effective_density_of_conduction_states_at_300_K_per_cm3": 5.3e+20, "conduction_bottom_at": "zone-boundary point k = (0.5, 0.5, 0)", "distance_to_the_next_conduction_band_eV": 0.07, "hole_mass_mₑ": 0.97, "hole_masses_by_direction_mₑ": {"in the ab plane": 0.65, "along c": "over 50"}, "hole_density_of_states_mass_mₑ": 3.1, "effective_density_of_valence_states_at_300_K_per_cm3": 1.3e+20, "valence_top_at": "Γ", "distance_to_the_next_valence_band_eV": 0.0}, "ground_state": {"method": "r²SCAN", "program": "dft", "energy_above_hull_meV_per_atom": 115, "magnetic_order": "none"}, "notes_on_the_results": {"notes": ["Electrons, whose edge lies at the zone-boundary point k = (0.5, 0.5, 0): 6.43 mₑ in the ab plane and 43000 along c, with a harmonic mean of 9.64. Their density-of-states mass, with all bands and valleys, is 7.68 mₑ. At the edge's own wavevector, the next band lies 0.13 eV higher. Among the states within 0.1 eV of the edge, that vertical distance falls to about 0.07 eV.", "Holes, whose edge lies at Γ: 0.65 mₑ in the ab plane and 130 along c, with a harmonic mean of 0.97. Their density-of-states mass, with all bands and valleys, is 3.06 mₑ. Two bands meet at the edge, to within 5 meV."], "on_the_method": {"known_error": "We have no test on bands as narrow as its electrons', whose masses depend strongly on the functional, and whose real carriers often hop as small polarons."}}, "run_times": {"this_property": ["r²SCAN single point with band energies, 2 runs (11 atoms, 49 k-points): 5 s (bands at 2 k-points) and 10 s (bands at 35 k-points) on 4 vCPUs (Intel Xeon).", "r²SCAN single point with band energies, 5 runs (11 atoms, 49 k-points): from 11 s (bands at 249 k-points) to 21 s (bands at 320 k-points) on 16 vCPUs (Intel Xeon), summing to 75 s.", "BoltzTraP2, band interpolation and Boltzmann transport (11 atoms, 9 bands, 622 irreducible k-points): 17 s on 4 vCPUs (AMD EPYC).", "Together these used 22 vCPU-minutes."]}}